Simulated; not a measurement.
{"formula": "LaGaTeO6", "space_group": "P-31c", "property": "surface energy and band edges", "of": {"face": "(1 0 -1 1)", "termination": "half a plane of La, with O at 0.09 Å beneath it as cut"}, "method": {"name": "r²SCAN on a slab, with HSE06 for the band edges that are marked so", "program": "dft", "known_error": "In our tests on ten faces, ionisation energies were on average 0.4 eV off in HSE06 and 0.8 in r²SCAN, and up to 1.1 and 1.7 too low (MgO), and seven faces' affinities 0.3 and 0.4 eV off on average, and up to 0.9 and 1.2; the surface energy is untested."}, "notes": ["The band edges are the crystal's own, and leave out the face's states in the gap.", "The cut leaves half of one plane on each side, and a face that ends in a whole plane can have very different values.", "The cut breaks 8.5 La–O (2.46 Å) and 6.8 Ga–O (1.99 Å) bonds per nm², for the two new faces together.", "The slab is bare and stoichiometric. A learned potential (PET-OMat) chose its cut and starting positions, from which r²SCAN relaxed it, with its middle held. A reconstruction may have been missed.", "The values leave out spin–orbit coupling.", "The remaining notes are on the crystal's structure and ground state.", "The gap in r²SCAN is typically 20 to 30% too narrow, by our tests."], "caution": "Some of these results are doubtful; see the notes after them.", "values": {"surface_energy_J_per_m2": 1.27, "ionisation_energy_eV": 6.7, "electron_affinity_eV": 2.53, "ionisation_energy_hse06_eV": 7.46, "electron_affinity_hse06_eV": 2.18, "gap_at_face_eV": 3.07, "filled_surface_states_above_valence_top_eV": 0.6, "empty_surface_states_below_conduction_bottom_eV": 0.5, "tensile_surface_stress_averaged_over_directions_N_per_m": 0.4, "outer_atoms_move_out_from_slab_middle_A": {"La": -0.35}}, "structure": {"cell": {"a": 5.154, "c": 10.475}, "sites": [["La", "2b", 0, 0, 0], ["Ga", "2c", "1/3", "2/3", 0.25], ["Te", "2d", "2/3", "1/3", 0.25], ["O", "12i", 0.0083, 0.3773, 0.646]], "relaxed_in": "r²SCAN", "starting_structure": "a calculated one from the Alexandria database", "slab": {"atoms": 180, "thickness_A": 20.5, "surface_cell": {"a": 10.31, "b": 11.67, "gamma": 77.2}}}, "ground_state": {"method": "r²SCAN", "program": "dft", "energy_above_hull_meV_per_atom": 0, "magnetic_order": "none"}, "notes_on_the_results": {"notes": ["Another cut of this face, which the learned potential puts about as low or lower, wasn't calculated to the end or failed a check."]}, "run_times": {"this_property": ["The learned potential PET-OMat, first guess at the structure, which DFT may not use (18 atoms): 10 s on 4 vCPUs (Intel Xeon).", "The learned potential PET-OMat, screening and relaxations of candidate slabs, 3 runs (at most 128 atoms): from 2.3 min (1 face) to 13 min (13 faces) on 16 vCPUs (AMD EPYC), summing to 20 min.", "r²SCAN relaxation in a fixed cell, 2 runs (cell with vacuum): 6 s (72 atoms, 8 k-points, 6 steps) and 6 s (108 atoms, 4 k-points, 7 steps) on one H100 GPU.", "r²SCAN relaxation in a fixed cell, 3 runs (cell with vacuum): from 74 s (90 atoms, 8 k-points, 8 steps) to 2.7 min (108 atoms, 8 k-points, 7 steps) on 16 vCPUs (Intel Xeon), summing to 6.4 min.", "r²SCAN relaxation in a fixed cell (54 atoms, 8 k-points, cell with vacuum, 7 steps): 1.9 min on 4 vCPUs (Intel Xeon Platinum 8488C).", "r²SCAN single point, 7 runs: from 15 s (18 atoms, 64 k-points) to 4.5 min (108 atoms, 4 k-points, cell with vacuum) on 4 vCPUs (Intel Xeon), summing to 8.1 min.", "r²SCAN single point, 9 runs: from 9 s (54 atoms, 6 k-points, cell with vacuum) to 7.5 min (90 atoms, 55 k-points, cell with vacuum) on 16 vCPUs, summing to 14 min.", "r²SCAN single point with band energies, 3 runs (cell with vacuum): from 81 s (90 atoms, 8 k-points, bands at 22 k-points) to 4.3 min (180 atoms, 4 k-points, bands at 14 k-points) on 16 vCPUs (Intel Xeon), summing to 7.8 min.", "r²SCAN single point with band energies (18 atoms, 32 k-points, bands at 1 k-point): 10 s on 4 vCPUs (Intel Xeon).", "HSE06 single point with band energies (18 atoms, 32 k-points, bands at 1 k-point): 23 s on 16 vCPUs (AMD EPYC).", "HSE06 single point, 3 runs (cell with vacuum): from 2.0 min (54 atoms, 6 k-points) to 5.7 min (108 atoms, 4 k-points) on 16 vCPUs (Intel Xeon), summing to 9.8 min.", "Together these used 16 vCPU-hours and 11 s of an H100.", "These runs were for 4 cuts of its faces together."]}}